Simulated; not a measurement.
{"formula": "SrGeOSe2", "space_group": "P2_12_12_1", "property": "band gap", "method": {"name": "HSE06, without phonons or spin–orbit coupling, but for the values that name the coupling", "program": "dft", "known_error": "In our tests on 150 semiconductors to which it gave 1 to 4 eV, HSE06 missed the measured gap by 0.3 eV on average, and was up to about 1 eV too narrow in ionic ones."}, "structure": {"cell": {"a": 4.696, "b": 8.379, "c": 12.666}, "sites": [["Sr", "4a", 0.0819, 0.0668, 0.146], ["Ge", "4a", 0.2327, 0.3394, 0.567], ["O", "4a", 0.0208, 0.8198, 0.0385], ["Se", "4a", 0.0779, 0.2503, 0.7296], ["Se", "4a", 0.0794, 0.4129, 0.0322]], "relaxed_in": "r²SCAN", "starting_structure": "a calculated one from the Open Quantum Materials Database"}, "values": {"band_gap_eV": 3.44, "gap_type": "direct", "valence_top_at": "Γ", "conduction_bottom_at": "Γ", "least_direct_gap_eV": 3.44, "band_gap_with_spin_orbit_eV": 3.39}, "measured": ["Measured: band gap 3.16 eV (orthorhombic).", "Measured: band gap 3.16 eV (UV-vis diffuse reflectance)."], "ground_state": {"method": "r²SCAN", "program": "dft", "energy_above_hull_meV_per_atom": 0, "band_gap_eV": 2.91, "magnetic_order": "none"}, "notes_on_the_results": {"notes": ["The gap with spin–orbit coupling is HSE06's, less the 0.05 eV that the coupling takes from the gap in r²SCAN on this structure."]}, "run_times": {"this_property": ["HSE06 single point with band energies (20 atoms, 30 k-points, bands at 3 k-points): 2.5 min on 32 vCPUs (AMD EPYC).", "r²SCAN+SOC single point with band energies (20 atoms, 24 k-points, with a search for the band edges over many further k-points): 12 min on 16 vCPUs (AMD EPYC).", "Together these used 4.6 vCPU-hours.", "Of these, the runs added for a study of the band edges with spin–orbit coupling (methods run: r²SCAN+SOC) used 3.3 vCPU-hours.", "A calculation may also rest on runs that weren't added for it."]}}